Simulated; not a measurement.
{"step": "Ti(N(CH3)2)2(NH3)* → Ti(N(CH3)2)(NH3)* + N(CH3)2*", "face": "TiN(100)", "about": "Part of a network of reactions for the thermal atomic layer deposition of TiN on itself. The slab was cut from the crystal at rev-vdW-DF2's lattice (a = 4.230 Å), and is 6.4 Å thick, with its lowest 50% of atoms held and N and Ti outermost. In rev-vdW-DF2 it had the lowest surface energy of 6 endings with the film's own formula, of 6 low-index faces that aren't polar, each in its smallest cell. In rev-vdW-DF2's tests of this slab with Cl, CO and an adatom, a finer k-mesh than the energies' moved an energy of adsorption by up to 0.03 eV (1.4%), a wider cell (where the site was the same) by 0.010 eV (0.5%), and more held layers by 0.12 eV (6.2%), where the percentages are of those energies' mean size. Its low work function can bring the program's warning of density in the vacuum, but 7.5 Å more vacuum moved the energies of NH₃, NH₂ and Br by under 0.001 eV (0.1% of their binding). Vibrations are taken on a rigid slab, so by the reduced mass the stretch of a bond to one of its N, other than H's, can be a quarter or more too low.", "method": "Plane-wave PAW DFT in our DFT code. rev-vdW-DF2 made the structures and vibrations, from starts that learned potentials proposed, and r²SCAN+rVV10, optB88-vdW and RPBE are single points on those structures. optB88-vdW is close kin to rev-vdW-DF2, so their agreement shows little, and RPBE has no dispersion, so it binds large fragments too weakly. A star marks what is adsorbed. Each fragment is alone in its cell on a clean face, where a film that grows is crowded and rough. Energies are electronic, with no zero-point energy unless they say so. The slab is Ti48N48, with its lowest 48 atoms held, in a cell of 1.07 nm² by 25 Å, with a dipole correction. Its k-mesh is 2×2 shifted for structures and 3×3 for energies, which are extrapolated from a Gaussian smearing of 0.2 eV. Each energy had a search for lower electronic states. rev-vdW-DF2's also tested for a magnet, and the other methods have spin only where it found one. Wavenumbers are with the slab held still, so by the reduced mass the stretch of a bond to one of its atoms is too low, by up to about half where that atom is much the lighter. Reactants and products are each at their lowest found, and apart, from runs that aren't among those timed here. Atoms count as bonded within 1.22 times the sum of their covalent radii plus 0.1 Å, and hollows of different stacking aren't told apart.", "search": "The learned potential PET-MAD began 36 scans and 80 guesses with the bonds half made, and refined the lowest, which it also tried at 24 other places. Another learned potential climbed from 32 copies of the lowest tops. DFT tried 3 of the lowest paths, and a lower one may exist. Moves between sites and conformers are taken to be faster than the step. One calculator jumped between all these structures, which is the likely cause of any warning on its trajectory's energy.", "known_errors": ["Against 15 barriers of small molecules on Ru, Rh, Ir and NiAl, derived from measurements (three are those of functionals that match molecular beams, one of them RPBE), the mean absolute error was 0.41 eV (46% of the mean size) in rev-vdW-DF2, 0.50 (55%) in r²SCAN+rVV10, 0.35 (39%) in optB88-vdW and 0.16 (18%) in RPBE. On average rev-vdW-DF2 put the 7 from the gas 0.56 eV (77%) too low, the 5 splittings on the surface 0.29 eV (31%) too low and the 3 recombinations 0.28 eV (22%) too high. In rev-vdW-DF2, 29 differences between them of over 0.2 eV (0.87 on average) were 58% off, and 86% had the right sign. So rev-vdW-DF2 missed our pass mark (0.2 eV and 25%, with differences under 50% off and 85% right in sign). RPBE met it. Trends between faces are barely tested. No measured case had a halogen, a precursor or a large ligand, or was on Mo or a silicide.", "In all 26 whole reactions that were checked against tabulated enthalpies (of metal halides, carbonyls and RuO₄), all four methods put the way from the gaseous precursor to the film too far uphill, by a mean 1.6 to 1.9 eV a molecule (47% to 57% of the mean size). Their spread doesn't show this error, and how it's shared among the steps is unknown.", "A random 162 steps were searched again on PET-MAD alone, about three times as hard and from another seed. In rev-vdW-DF2 its top was over 0.1 eV lower (about 14% of a typical barrier) in 24, and that much higher in 11. Only 10 of the lower ones were converged saddles that lead to the products, and those were at most 0.5 eV lower.", "As a test of the program alone, VASP made r²SCAN+rVV10 single points on the same structures for 1099 steps of smaller fragments without spin. Its barriers differed from our DFT code's by a mean 0.004 eV (0.6% of their mean size), and by at most 0.03."], "outcome": "The top is a saddle that was converged on DFT's forces, with a negative curvature along its mode. DFT relaxations from its two sides gave the structures before and after it. Those could stop at 0.05 eV/Å, so either may be a shelf and no true minimum.", "top_above_the_reactants_eV": {"rev-vdW-DF2": 1.72, "r²SCAN+rVV10": 1.78, "optB88-vdW": 1.72, "RPBE": 1.63, "range": "0.15 eV, 9% of their mean size (0.06 eV without RPBE)"}, "reaction_energy_eV": {"rev-vdW-DF2": 1.33, "r²SCAN+rVV10": 1.44, "optB88-vdW": 1.34, "RPBE": 1.06, "range": "0.38 eV, 29% of their mean size (0.11 eV without RPBE)", "signs": "agree"}, "rates": {"about": "By transition-state theory, at kT/h over the highest in free energy of the top and the two sides, with no tunnelling, diffusion or count of equivalent paths. Where two fragments meet, a constant is per site, and is to be multiplied by both coverages. The adsorbate's atoms vibrate harmonically on a rigid slab, with imaginary modes and those under 50 cm⁻¹ raised to that, which understates the entropy of what is loosely bound.", "°C": [200, 300, 400], "forward": {"rev-vdW-DF2_zero_point_change_to_the_top_eV": -0.07, "rev-vdW-DF2_prefactor_over_the_top_at_300_°C_per_s": "1.1e+13", "log10_rate_constant_per_s": {"rev-vdW-DF2": [-4.6, -1.5, 0.7], "r²SCAN+rVV10": [-5.3, -2.1, 0.2], "optB88-vdW": [-4.6, -1.5, 0.7], "RPBE": [-3.7, -0.7, 1.3], "range": [1.6, 1.4, 1.1], "range_without_RPBE": [0.7, 0.6, 0.5]}}, "backward": {"rev-vdW-DF2_zero_point_change_to_the_top_eV": 0.0, "rev-vdW-DF2_prefactor_over_the_top_at_300_°C_per_s": "4.3e+11", "log10_rate_constant_per_s": {"rev-vdW-DF2": [7.5, 8.2, 8.7], "r²SCAN+rVV10": [8.0, 8.6, 9.0], "optB88-vdW": [7.7, 8.3, 8.8], "RPBE": [5.6, 6.7, 7.4], "range": [2.4, 1.9, 1.6], "range_without_RPBE": [0.5, 0.4, 0.3]}}}, "in_rev-vdW-DF2": {"apart": {"Ti(N(CH3)2)2(NH3)*": "Ti to 1 N and 4 Ti; N to 1 Ti (×2)", "Ti(N(CH3)2)(NH3)*": "Ti to 1 N and 4 Ti; N to 1 Ti", "N(CH3)2*": "N to 1 Ti"}, "along_the_path": {"before": {"eV_against_the_top_on_the_structures_mesh": -1.35, "parting_Ti1–N6_Å": 2.07, "bonded": "Ti to 1 N and 4 Ti; N to 1 Ti (×2)"}, "top": {"eV_against_the_top_on_the_structures_mesh": 0.0, "parting_Ti1–N6_Å": 3.44, "bonded": "Ti to 1 N and 4 Ti; N to 1 Ti (×2)"}, "after": {"eV_against_the_top_on_the_structures_mesh": -0.46, "parting_Ti1–N6_Å": 5.0, "bonded": "Ti to 1 N and 4 Ti; N to 1 Ti (×2)"}}, "at_the_top": {"bonds_to_the_slab_Å": {"Ti1–N(s)": [1.9], "Ti1–Ti(s)": [2.73, 2.9, 3.08, 3.18], "N6–Ti(s)": [2.2], "N15–Ti(s)": [2.3]}, "own_bonds_Å": {"C2–N6": 1.45, "N6–C7": 1.45, "Ti1–N15": 2.04, "C11–N15": 1.46, "N15–C16": 1.47, "Ti1–N20": 2.23}, "bader_charge_e": -0.1, "bader_charges_e": {"Ti1": 1.25, "C2": 0.34, "N6": -1.11, "C7": 0.33, "C11": 0.32, "N15": -1.17, "C16": 0.29, "N20": -1.15}, "work_function_eV": {"clean": 3.17, "with_it": 2.52}, "d_band_centre_of_the_bonded_atoms_when_clean_eV": 0.79, "moment_of_the_cell_μB": 0.48, "largest_move_of_a_slab_atom_Å": 0.27, "wavenumbers_cm-1": "89i 66 81 83 90 93 109 125 149 169 177 195 215 228 233 259 269 281 285 306 318 372 396 479 500 503 529 896 913 1022 1024 1058 1062 1092 1104 1107 1127 1145 1178 1204 1359 1365 1379 1390 1400 1408 1418 1420 1426 1437 1445 1450 1553 1568 2664 2805 2813 2813 2818 2826 2872 2876 2937 2944 2966 3044 3185 3334 3389", "structure_Å": "Ti1 0.00 0.00 1.91; C2 0.86 -4.14 2.85; H3 0.32 -4.87 2.23; H4 0.14 -3.72 3.59; H5 1.62 -4.70 3.44; N6 1.47 -3.11 2.03; C7 2.23 -2.25 2.91; H8 2.80 -1.50 2.33; H9 2.95 -2.82 3.54; H10 1.58 -1.69 3.64; C11 -2.21 -1.99 2.89; H12 -2.08 -1.95 3.99; H13 -3.28 -2.25 2.71; H14 -1.59 -2.78 2.48; N15 -1.88 -0.70 2.27; C16 -2.71 0.35 2.89; H17 -2.64 0.32 3.99; H18 -2.40 1.34 2.53; H19 -3.78 0.21 2.63; N20 1.36 1.30 3.11; H21 1.75 1.86 2.32; H22 0.88 1.95 3.74; H23 2.13 0.87 3.62; Ti(s) -0.33 1.84 -0.09; Ti(s) 2.29 0.07 -0.15; Ti(s) -2.01 -0.80 -0.03; Ti(s) 0.63 -2.52 0.08; N(s) 0.14 -0.34 0.04"}}, "run_times": ["a search for a fragment's poses with the learned potential PET-MAD (119 atoms): 706 s on 16 vCPUs (AMD EPYC).", "a search for a step's saddles with the learned potential PET-MAD (119 atoms): 4,423 s on 16 vCPUs (AMD EPYC).", "rev-vdW-DF2 search for a saddle and its ends in our DFT code, with the learned potential PET-MAD choosing the steps, 2 runs (119 atoms): 5,160 to 6,099 s each on 16 vCPUs (Intel Xeon).", "rev-vdW-DF2 relaxation of a slab in our DFT code (96 atoms): 72 s on 16 vCPUs (Intel Xeon).", "rev-vdW-DF2 single point on a slab in our DFT code, with a search for lower electronic states, 2 runs (96 atoms): 53 to 339 s each on 16 vCPUs (AMD EPYC, Intel Xeon).", "r²SCAN+rVV10 single point on a slab in our DFT code, with a search for lower electronic states (96 atoms): 141 s on 16 vCPUs (AMD EPYC).", "optB88-vdW single point on a slab in our DFT code, with a search for lower electronic states (96 atoms): 53 s on 16 vCPUs (AMD EPYC).", "RPBE single point on a slab in our DFT code, with a search for lower electronic states (96 atoms): 125 s on 16 vCPUs (Intel Xeon).", "searches for saddles and their ends with a learned potential, and not DFT (119 atoms): 34 s on one shared H100.", "rev-vdW-DF2 single point on a slab in our DFT code, with a search for lower electronic states (119 atoms): 754 s on 32 vCPUs (Intel Xeon).", "r²SCAN+rVV10 single point on a slab in our DFT code, with a search for lower electronic states (119 atoms): 755 s on 32 vCPUs (Intel Xeon).", "optB88-vdW single point on a slab in our DFT code, with a search for lower electronic states (119 atoms): 318 s on 32 vCPUs (AMD EPYC).", "RPBE single point on a slab in our DFT code, with a search for lower electronic states (119 atoms): 316 s on 32 vCPUs (Intel Xeon).", "rev-vdW-DF2 force constants of an adsorbate by finite differences in our DFT code, 4 runs (119 atoms): 796 to 2,914 s each on 16 vCPUs (AMD EPYC, Intel Xeon)."]}